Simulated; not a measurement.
{"formula": "C10H12ClNO2", "space_group": "P-1", "property": "electric field gradients and quadrupole couplings", "method": {"name": "r²SCAN+rVV10", "program": "dft", "known_error": "In our tests on 74 crystals, 83 quadrupole couplings of various elements lay typically 10% from the measured ones, and within 25% four times in five, though small ones can be far off."}, "notes": ["The gradients are for atoms at rest. Vzz is the tensor's principal value of largest size. A coupling is the size of eQVzz/h, for the isotope's tabulated quadrupole moment Q (Stone, IAEA, INDC(NDS)-0833, 2021). A site's number counts its element's sites in the structure's order.", "Our tests had no ²H, and no ¹⁴N in a molecule. Where water or a CH₃, NH₃ or NH₄ group turns, a measured coupling is an average, and can be far smaller.", "The remaining notes are on the crystal's structure and ground state.", "In a crystal of molecules, the gap in r²SCAN+rVV10 was typically 35 to 45% narrower than by G₀W₀ in our tests."], "caution": "Some of these results are doubtful; see the notes after them.", "structure": {"cell": {"a": 5.216, "b": 7.132, "c": 13.831, "alpha": 78.28, "beta": 89.35, "gamma": 74.32}, "sites": [["C", "2i", 0.0183, 0.4764, 0.1803], ["C", "2i", 0.0188, 0.6309, 0.6432], ["C", "2i", 0.016, 0.9599, 0.8751], ["C", "2i", 0.0425, 0.7637, 0.4654], ["C", "2i", 0.1298, 0.3662, 0.2714], ["C", "2i", 0.1432, 0.0971, 0.6172], ["C", "2i", 0.1885, 0.954, 0.7876], ["C", "2i", 0.2459, 0.4092, 0.827], ["C", "2i", 0.2831, 0.5108, 0.6522], ["C", "2i", 0.3959, 0.4004, 0.7438], ["H", "2i", 0.0396, 0.8925, 0.1075], ["H", "2i", 0.1243, 0.6216, 0.4425], ["H", "2i", 0.1344, 0.4719, 0.1149], ["H", "2i", 0.1649, 0.0809, 0.1389], ["H", "2i", 0.1237, 0.8535, 0.9394], ["H", "2i", 0.2123, 0.8252, 0.4727], ["H", "2i", 0.282, 0.1614, 0.4459], ["H", "2i", 0.2532, 0.8058, 0.771], ["H", "2i", 0.3338, 0.274, 0.2782], ["H", "2i", 0.3632, 1.0067, 0.7967], ["H", "2i", 0.4035, 0.5048, 0.5879], ["H", "2i", 0.3992, 0.6901, 0.2501], ["O", "2i", 0.0272, 0.0875, 0.7029], ["O", "2i", 0.3698, 0.0039, 0.6059], ["N", "2i", 0.1007, 0.2595, 0.4459], ["Cl", "2i", 0.389, 0.2756, 0.9426]], "relaxed_in": "r²SCAN+rVV10", "starting_structure": "a measured one from the Crystallography Open Database"}, "values": {"sites": {"C1": {"Vzz_1e21_V_per_m2": 2.61, "asymmetry": 0.23}, "C2": {"Vzz_1e21_V_per_m2": -2.75, "asymmetry": 0.66}, "C3": {"Vzz_1e21_V_per_m2": 0.73, "asymmetry": 0.24}, "C4": {"Vzz_1e21_V_per_m2": 2.2, "asymmetry": 0.41}, "C5": {"Vzz_1e21_V_per_m2": 1.95, "asymmetry": 0.29}, "C6": {"Vzz_1e21_V_per_m2": 3.56, "asymmetry": 0.88}, "C7": {"Vzz_1e21_V_per_m2": 5.23, "asymmetry": 0.07}, "C8": {"Vzz_1e21_V_per_m2": 3.56, "asymmetry": 0.76}, "C9": {"Vzz_1e21_V_per_m2": 1.51, "asymmetry": 0.29}, "C10": {"Vzz_1e21_V_per_m2": 2.72, "asymmetry": 0.17}, "H1": {"Vzz_1e21_V_per_m2": 2.82, "asymmetry": 0.03, "isotope": "2H", "quadrupole_coupling_size_MHz": 0.195, "highest_NQR_line_MHz": 0.148}, "H2": {"Vzz_1e21_V_per_m2": 2.6, "asymmetry": 0.05, "isotope": "2H", "quadrupole_coupling_size_MHz": 0.18, "highest_NQR_line_MHz": 0.137}, "H3": {"Vzz_1e21_V_per_m2": 2.85, "asymmetry": 0.07, "isotope": "2H", "quadrupole_coupling_size_MHz": 0.197, "highest_NQR_line_MHz": 0.151}, "H4": {"Vzz_1e21_V_per_m2": 2.84, "asymmetry": 0.02, "isotope": "2H", "quadrupole_coupling_size_MHz": 0.196, "highest_NQR_line_MHz": 0.148}, "H5": {"Vzz_1e21_V_per_m2": 2.82, "asymmetry": 0.03, "isotope": "2H", "quadrupole_coupling_size_MHz": 0.195, "highest_NQR_line_MHz": 0.148}, "H6": {"Vzz_1e21_V_per_m2": 2.53, "asymmetry": 0.05, "isotope": "2H", "quadrupole_coupling_size_MHz": 0.175, "highest_NQR_line_MHz": 0.133}, "H7": {"Vzz_1e21_V_per_m2": 3.42, "asymmetry": 0.21, "isotope": "2H", "quadrupole_coupling_size_MHz": 0.236, "highest_NQR_line_MHz": 0.189}, "H8": {"Vzz_1e21_V_per_m2": 2.69, "asymmetry": 0.08, "isotope": "2H", "quadrupole_coupling_size_MHz": 0.186, "highest_NQR_line_MHz": 0.143}, "H9": {"Vzz_1e21_V_per_m2": 2.85, "asymmetry": 0.09, "isotope": "2H", "quadrupole_coupling_size_MHz": 0.197, "highest_NQR_line_MHz": 0.152}, "H10": {"Vzz_1e21_V_per_m2": 2.69, "asymmetry": 0.08, "isotope": "2H", "quadrupole_coupling_size_MHz": 0.186, "highest_NQR_line_MHz": 0.143}, "H11": {"Vzz_1e21_V_per_m2": 2.94, "asymmetry": 0.1, "isotope": "2H", "quadrupole_coupling_size_MHz": 0.203, "highest_NQR_line_MHz": 0.158}, "H12": {"Vzz_1e21_V_per_m2": 2.83, "asymmetry": 0.07, "isotope": "2H", "quadrupole_coupling_size_MHz": 0.196, "highest_NQR_line_MHz": 0.15}, "O1": {"Vzz_1e21_V_per_m2": 14.8, "asymmetry": 0.38, "isotope": "17O", "quadrupole_coupling_size_MHz": 9.17, "highest_NQR_line_MHz": 2.68}, "O2": {"Vzz_1e21_V_per_m2": -14.7, "asymmetry": 0.06, "isotope": "17O", "quadrupole_coupling_size_MHz": 9.09, "highest_NQR_line_MHz": 2.73}, "N": {"Vzz_1e21_V_per_m2": -10.4, "asymmetry": 0.26, "isotope": "14N", "quadrupole_coupling_size_MHz": 5.12, "highest_NQR_line_MHz": 4.17}, "Cl": {"Vzz_1e21_V_per_m2": 34.7, "asymmetry": 0.09, "Vzz_axis": "towards a neighbouring C", "isotope": "35Cl", "quadrupole_coupling_size_MHz": 68.5, "highest_NQR_line_MHz": 34.3}}}, "ground_state": {"method": "r²SCAN+rVV10", "program": "dft", "energy_above_hull_meV_per_atom": 218, "magnetic_order": "none"}, "notes_on_the_results": {"notes": ["By Löwdin's projections, Cl's p orbital along the axis of Vzz holds 1.29 electrons, and the two across it 1.94 each on average. These counts move charge from anions to cations, so they compare only between sites with like neighbours, and to about 0.03 electron. In our tests such counts followed large changes of a gradient, but not always those of about 10%.", "Where the asymmetry is near 1, Vzz's sign and axis say little.", "The remaining notes are on the crystal's structure and ground state.", "Its volume ends 9% smaller than in the measured structure from which it began. The calculation leaves out thermal and zero-point expansion."]}, "run_times": {"this_property": ["r²SCAN+rVV10 single point with electric field gradients (52 atoms, 100 k-points): 21 s on 16 vCPUs (AMD EPYC).", "r²SCAN+rVV10 single point (52 atoms, 100 k-points): 29 s on 16 vCPUs (AMD EPYC).", "Together these used 13 vCPU-minutes."]}}